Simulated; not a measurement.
{"material": "amorphous SiO₂/largely crystalline HfO₂ with an oxide layer of 50% Ac and 50% Sn", "family": "dipole layers between amorphous silica and largely crystalline hafnia", "design": {"dopant": "Ac", "codopant": "Sn", "share": 50}, "added_cations_1e14_per_cm2": {"Ac": 3.63, "Sn": 3.63}, "method": "Learned potentials made this structure. NEP89 quenched the two films, and PET-MAD relaxed them, and then, with every mass set to 25 u, melted the middle of the stack at 5000 K, held it at 3200 K for 4.5 ps, cooled it to 1400 K in 9 ps and then to 100 K, and relaxed it. r²SCAN at 500 eV (PAW, Γ point, dipole correction) then relaxed it for up to 12 steps, towards 0.12 eV/Å. Atoms tagged 0 stayed where the potentials put them, and those tagged 2 moved as one body. The undoped stacks' and crystalline oxides' values were calculated beforehand in the DFT code, with the same PAW files. A threshold shift is the vacuum step of a blank, which is the same stack with a layer of HfO₂, less this stack's.", "check_against_measurements": "This method missed its check: for six elements, differences between mean shifts were 0.32 V off, where 0.25 was allowed and predicting no change gives 0.44. That supports a large change's direction, and not its size. The other quantities are unchecked. No measured shift was compared for Ac. No measured shift was compared for Sn.", "limits": "There is no silicon channel, gate metal or fixed charge, and the layer was put at the interface by hand. The potentials have no explicit long-range electrostatics. PET-MAD's energies favour large dipoles more than r²SCAN's do, so it probably exaggerates differences between layers. The slab's free faces can set its gap. The melt's height is fixed by an assumed volume for each oxide, which the added thickness mostly repeats.", "note": "This is one small glass. Its step scatters from glass to glass by 0.6 to 1.2 V, depending on the layer, so only the mean of many is a prediction. A state's shares are as the DFT code divides it among the atoms, and another division would give other shares.", "zero_of_the_shifts": "The blank only adds HfO₂ to HfO₂, which should shift nothing, yet its vacuum step lies 0.26 ± 0.05 V from that of the stack with no layer, for an unknown cause. So the zero of these shifts is unsure by about that much, and those from the blank were mostly more negative than the measured ones.", "threshold_shift_of_all_cells_V": {"mean": -0.503, "standard_error": 0.077, "cells": 111, "mean_from_the_stack_with_no_layer": -0.244}, "r2SCAN": {"vacuum_step_hafnia_less_silica_eV": -1.441, "slab_gap_eV": 2.956, "highest_filled_state_shares": {"O": 0.96, "Si": 0.0, "Hf": 0.04, "Sn": 0.0, "Ac": 0.0}, "lowest_empty_state_shares": {"O": 0.54, "Si": 0.02, "Hf": 0.04, "Sn": 0.39, "Ac": 0.01}, "threshold_shift_V": -0.384, "largest_force_left_eV_per_angstrom": 0.432, "dopants": {"Ac": {"effective_coordination_number": 5.76, "oxygen_bond_angstrom": 2.522, "share_of_its_oxygens_on_Si": 0.29, "share_of_its_oxygens_on_Hf": 0.76}, "Sn": {"effective_coordination_number": 4.48, "oxygen_bond_angstrom": 1.996, "share_of_its_oxygens_on_Si": 0.35, "share_of_its_oxygens_on_Hf": 0.59}}, "Si_O_Si_bridges": 43, "oxygens_on_one_Si": 10, "O_O_bonds": 0}, "structure_from_the_learned_potentials": {"cell_angstrom": [10.5, 10.5, 30.0], "elements": "O Si O O O O O O Si Si O O O Si O O O Si O O Si O O O Si Si O Si Si Si Si O O O O O O Si Si O Si O Si O O O O O Si Si O O O Si O O O Si O O Si O Si O O Si Si O O O O O Hf O O O Hf O O O O O O O O O Hf O Hf O O O O O O O Hf O O O O O Hf O Hf O O O Hf O Hf Hf Hf O O O Hf O Hf Hf O O O Hf Hf O Hf O Hf O O Hf O O O Hf O Hf Hf Hf O Hf O O O Sn O Sn Ac Ac O O Sn O O O Ac Sn O O O O O Ac O O", "tags": "1100001100011111010100011011000110001000100101011100010010010101011010002121112222112222121221221112211112122222121211112112212221221111121221111111111111111111111111", "positions_angstrom": [[2.943, 3.556, 11.445], [0.806, 1.151, 9.595], [7.84, 9.416, 5.91], [8.157, 5.403, 7.7], [1.144, 0.239, 6.157], [3.814, 4.537, 5.898], [7.239, 8.751, 10.244], [7.006, 0.922, 9.824], [5.002, 1.686, 6.433], [2.759, 5.348, 6.86], [5.724, 2.92, 5.687], [4.733, 2.106, 12.846], [5.032, 10.078, 10.669], [1.749, 0.115, 12.378], [8.22, 6.664, 11.492], [5.881, 7.414, 12.115], [7.448, 3.324, 9.208], [9.668, 6.59, 10.78], [1.737, 1.59, 8.279], [3.19, 9.933, 12.79], [8.158, 5.497, 6.072], [0.932, 2.723, 5.959], [3.029, 6.828, 6.279], [9.473, 5.232, 9.851], [0.407, 9.846, 15.03], [9.995, 9.21, 8.963], [9.977, 8.105, 10.189], [1.472, 2.998, 11.857], [6.322, 9.556, 6.476], [4.019, 7.942, 6.894], [8.679, 4.283, 8.75], [5.296, 5.733, 10.221], [0.292, 6.368, 11.92], [1.177, 5.092, 6.759], [6.14, 9.698, 8.094], [0.122, 8.522, 5.914], [0.677, 4.014, 12.804], [4.744, 5.787, 8.756], [5.435, 4.437, 6.141], [9.903, 0.354, 9.012], [4.912, 6.145, 11.754], [5.652, 0.36, 5.816], [0.051, 3.935, 6.537], [5.157, 4.656, 12.453], [9.838, 3.474, 7.932], [5.207, 2.85, 10.392], [8.956, 8.503, 7.95], [1.423, 0.095, 10.747], [0.388, 5.549, 13.339], [6.252, 2.267, 9.319], [4.578, 7.365, 8.331], [5.369, 8.294, 6.063], [9.338, 4.465, 5.583], [7.346, 7.987, 11.687], [8.583, 6.984, 5.672], [2.973, 9.179, 6.804], [0.634, 2.503, 10.517], [1.333, 9.26, 6.761], [5.412, 1.902, 7.978], [3.482, 6.648, 12.162], [9.041, 8.372, 6.328], [1.756, 1.686, 12.778], [1.845, 1.586, 6.66], [7.958, 9.071, 12.694], [5.596, 4.886, 7.704], [4.518, 3.306, 11.783], [6.332, 9.946, 9.68], [3.397, 1.702, 6.25], [0.052, 0.8, 15.64], [3.217, 5.222, 8.443], [0.969, 8.95, 8.318], [6.674, 5.241, 5.443], [6.348, 7.742, 24.131], [1.73, 9.188, 15.785], [10.304, 6.004, 24.504], [9.119, 5.937, 20.883], [6.069, 7.083, 16.537], [1.248, 0.044, 19.9], [2.246, 9.5, 24.552], [5.051, 9.492, 24.501], [2.564, 4.245, 22.728], [10.345, 4.256, 22.541], [6.501, 7.545, 18.583], [6.004, 2.399, 20.171], [2.246, 5.994, 24.545], [7.82, 0.746, 22.74], [6.346, 0.743, 24.128], [7.492, 9.496, 24.557], [10.298, 4.319, 20.334], [10.351, 0.747, 22.544], [1.997, 5.261, 17.281], [10.296, 2.507, 24.495], [2.57, 0.745, 22.736], [5.313, 2.73, 16.735], [5.101, 7.737, 22.542], [7.823, 7.75, 22.747], [2.814, 5.956, 18.94], [6.502, 7.466, 14.679], [9.552, 5.674, 14.242], [5.094, 4.242, 22.535], [2.24, 2.499, 24.546], [6.44, 0.519, 18.534], [5.21, 0.489, 20.27], [8.354, 2.539, 17.107], [6.645, 2.477, 18.061], [10.353, 7.761, 22.552], [7.813, 5.94, 16.791], [7.817, 4.251, 22.734], [3.684, 5.994, 23.018], [7.487, 2.496, 24.546], [8.935, 6.0, 23.03], [1.096, 4.248, 24.124], [10.347, 2.146, 17.089], [5.1, 0.738, 22.54], [7.311, 9.062, 16.653], [5.049, 5.988, 24.496], [5.267, 7.744, 20.423], [0.532, 2.571, 19.333], [7.761, 9.425, 18.59], [7.934, 6.056, 19.093], [5.045, 2.495, 24.493], [9.124, 7.796, 18.678], [4.589, 5.891, 15.915], [1.102, 7.75, 24.134], [1.097, 0.749, 24.129], [1.337, 5.62, 20.217], [3.686, 9.495, 23.023], [7.492, 5.993, 24.555], [8.93, 2.5, 23.021], [3.939, 6.012, 20.884], [10.302, 9.508, 24.515], [3.681, 2.496, 23.017], [3.544, 2.22, 20.75], [6.51, 9.387, 20.363], [10.335, 3.788, 16.033], [3.038, 9.104, 17.606], [9.257, 0.398, 18.506], [6.342, 4.244, 24.123], [9.945, 0.866, 20.329], [8.939, 9.5, 23.035], [2.571, 7.748, 22.739], [5.348, 4.357, 20.354], [9.102, 2.614, 20.939], [6.478, 6.063, 20.648], [1.586, 7.763, 18.113], [8.278, 4.16, 15.276], [2.015, 2.016, 17.334], [2.38, 1.619, 19.26], [3.418, 7.603, 14.3], [3.404, 3.781, 16.096], [6.795, 4.375, 18.856], [5.998, 10.281, 14.168], [5.032, 0.184, 12.552], [3.991, 9.417, 20.982], [4.405, 8.545, 16.393], [9.606, 4.941, 18.6], [10.445, 6.4, 16.578], [7.613, 9.086, 14.661], [9.609, 8.853, 15.166], [3.911, 7.712, 18.885], [4.052, 4.39, 18.802], [1.557, 6.082, 14.347], [9.156, 9.605, 20.887], [0.452, 8.063, 20.247], [3.773, 0.229, 18.674], [0.721, 9.883, 13.392]]}, "structure_after_r2SCAN": {"cell_angstrom": [10.5, 10.5, 30.0], "elements": "O Si O O O O O O Si Si O O O Si O O O Si O O Si O O O Si Si O Si Si Si Si O O O O O O Si Si O Si O Si O O O O O Si Si O O O Si O O O Si O O Si O Si O O Si Si O O O O O Hf O O O Hf O O O O O O O O O Hf O Hf O O O O O O O Hf O O O O O Hf O Hf O O O Hf O Hf Hf Hf O O O Hf O Hf Hf O O O Hf Hf O Hf O Hf O O Hf O O O Hf O Hf Hf Hf O Hf O O O Sn O Sn Ac Ac O O Sn O O O Ac Sn O O O O O Ac O O", "tags": "1100001100011111010100011011000110001000100101011100010010010101011010002121112222112222121221221112211112122222121211112112212221221111121221111111111111111111111111", "positions_angstrom": [[2.8, 3.48, 11.496], [0.786, 1.148, 9.552], [7.84, 9.416, 5.91], [8.157, 5.403, 7.7], [1.144, 0.239, 6.157], [3.814, 4.537, 5.898], [7.138, 8.741, 10.161], [6.942, 0.941, 9.869], [5.002, 1.686, 6.433], [2.759, 5.348, 6.86], [5.724, 2.92, 5.687], [4.582, 2.039, 12.793], [4.94, 10.08, 10.636], [1.649, 0.048, 12.289], [7.991, 6.66, 11.371], [5.62, 7.412, 11.984], [7.448, 3.324, 9.208], [9.489, 6.602, 10.771], [1.737, 1.59, 8.279], [3.075, 9.89, 12.745], [8.158, 5.497, 6.072], [0.932, 2.723, 5.959], [3.029, 6.828, 6.279], [9.435, 5.23, 9.863], [-0.006, 9.61, 14.694], [9.995, 9.21, 8.963], [9.931, 8.095, 10.206], [1.323, 2.917, 11.848], [6.322, 9.556, 6.476], [4.019, 7.942, 6.894], [8.679, 4.283, 8.75], [5.304, 5.647, 10.203], [-0.096, 6.312, 12.074], [1.177, 5.092, 6.759], [6.14, 9.698, 8.094], [0.122, 8.522, 5.914], [0.449, 3.888, 12.778], [4.744, 5.787, 8.756], [5.435, 4.437, 6.141], [9.903, 0.354, 9.012], [4.764, 6.057, 11.68], [5.652, 0.36, 5.816], [0.051, 3.935, 6.537], [5.033, 4.603, 12.428], [9.838, 3.474, 7.932], [5.122, 2.857, 10.363], [8.956, 8.503, 7.95], [1.443, 0.085, 10.661], [-0.092, 5.315, 13.359], [6.221, 2.294, 9.327], [4.578, 7.365, 8.331], [5.369, 8.294, 6.063], [9.338, 4.465, 5.583], [7.09, 7.959, 11.573], [8.583, 6.984, 5.672], [2.973, 9.179, 6.804], [0.537, 2.468, 10.483], [1.333, 9.26, 6.761], [5.412, 1.902, 7.978], [3.265, 6.456, 11.948], [9.041, 8.372, 6.328], [1.54, 1.59, 12.787], [1.845, 1.586, 6.66], [7.58, 9.064, 12.624], [5.596, 4.886, 7.704], [4.402, 3.254, 11.756], [6.258, 9.979, 9.666], [3.397, 1.702, 6.25], [-0.538, 0.523, 15.231], [3.217, 5.222, 8.443], [0.969, 8.95, 8.318], [6.674, 5.241, 5.443], [5.53, 7.475, 23.788], [1.186, 8.965, 15.643], [9.487, 5.736, 24.162], [8.342, 5.62, 20.546], [5.381, 7.004, 16.314], [0.612, -0.09, 19.661], [1.429, 9.233, 24.209], [4.234, 9.224, 24.158], [1.747, 3.977, 22.385], [9.528, 3.988, 22.198], [5.996, 7.371, 18.355], [5.331, 2.128, 19.828], [1.429, 5.727, 24.203], [7.003, 0.478, 22.397], [5.529, 0.476, 23.785], [6.675, 9.229, 24.215], [9.601, 4.1, 19.997], [9.534, 0.48, 22.201], [1.281, 5.186, 17.034], [9.479, 2.24, 24.152], [1.753, 0.478, 22.394], [4.53, 2.344, 16.626], [4.284, 7.47, 22.2], [7.006, 7.482, 22.404], [2.149, 5.765, 18.665], [5.958, 7.419, 14.518], [8.967, 5.189, 14.164], [4.276, 3.974, 22.192], [1.423, 2.232, 24.204], [5.901, 0.204, 18.337], [4.574, 0.205, 20.03], [7.638, 2.405, 16.468], [6.008, 2.152, 17.742], [9.536, 7.494, 22.209], [7.23, 5.744, 16.492], [7.0, 3.984, 22.392], [2.867, 5.727, 22.675], [6.67, 2.229, 24.203], [8.118, 5.732, 22.688], [0.279, 3.981, 23.782], [9.814, 1.653, 16.835], [4.282, 0.471, 22.197], [7.033, 8.836, 16.526], [4.232, 5.72, 24.154], [4.583, 7.451, 20.125], [-0.044, 2.39, 19.082], [7.218, 9.137, 18.54], [7.241, 5.756, 18.824], [4.228, 2.228, 24.151], [8.619, 7.481, 18.462], [3.985, 5.771, 15.689], [0.285, 7.482, 23.792], [0.28, 0.481, 23.786], [0.56, 5.465, 19.844], [2.869, 9.228, 22.68], [6.675, 5.725, 24.213], [8.113, 2.233, 22.678], [3.176, 5.787, 20.544], [9.485, 9.24, 24.172], [2.864, 2.228, 22.674], [2.887, 2.073, 20.486], [5.8, 9.093, 20.208], [10.018, 3.388, 15.905], [2.563, 8.946, 17.356], [8.675, 0.393, 18.111], [5.525, 3.977, 23.78], [9.304, 0.727, 20.016], [8.122, 9.233, 22.692], [1.754, 7.48, 22.397], [4.575, 4.021, 20.001], [8.361, 2.396, 20.573], [5.71, 5.735, 20.305], [1.088, 7.703, 18.005], [8.208, 4.176, 15.787], [1.351, 1.565, 17.047], [1.783, 1.427, 18.997], [2.866, 7.481, 13.986], [2.686, 3.645, 15.9], [6.023, 4.11, 18.449], [5.83, 10.418, 14.21], [4.931, 0.135, 12.528], [3.218, 9.117, 20.603], [3.929, 8.521, 16.067], [8.797, 4.521, 18.204], [10.004, 6.743, 16.456], [7.179, 8.982, 14.564], [9.241, 8.572, 14.774], [3.481, 7.366, 18.384], [3.208, 4.057, 18.507], [0.971, 5.953, 14.395], [8.392, 9.448, 20.382], [-0.063, 7.952, 20.09], [3.205, 0.059, 18.421], [0.578, 9.655, 13.15]]}, "run_times": ["melt and quench of 2 cells with the learned potential PET-MAD, 64 runs (166 atoms): 2,729 to 7,114 s each on 4 vCPUs (AMD EPYC, Intel Xeon).", "r²SCAN relaxation, 127 runs (166 atoms): 375 to 3,554 s each on 16 vCPUs (AMD EPYC, Intel Xeon).", "HSE06 single point, 3 runs (166 atoms): 745 to 1,917 s each on 16 vCPUs (AMD EPYC, Intel Xeon)."]}